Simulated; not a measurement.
{"formula": "RbVP2S7", "space_group": "C2", "property": "spontaneous polarisation and its reversal", "method": {"name": "r²SCAN+rVV10, with a search for a non-polar structure from which the Berry phase could be followed, at 0 K", "program": "The DFT code, with our own scripts for that search", "known_error": "The error of these figures isn't known, since our tests against measurement counted no such run."}, "notes": ["Of four far references that were found, DFT was given only the two that a learned potential, PET-OMat, chose after relaxing each itself. No value here is the potential's.", "References were sought only in the cell of the crystal's magnetic order. An antipolar order that needs a larger cell wasn't tried, and could lie far lower, even below the crystal.", "The search can miss a real ferroelectric, as in our tests it did NaNO₂, which reverses by turning its groups.", "The remaining notes are on the crystal's structure and ground state.", "Without a U, the gap in r²SCAN+rVV10 of a compound with moments on an open d shell can be several times too narrow.", "r²SCAN+rVV10 can choose the wrong magnetic order, or give one to a crystal that really has none."], "caution": "Some of these results are doubtful; see the notes after them.", "values": {"spontaneous_polarisation_μC_per_cm2": null, "switching_barrier_upper_bound_meV_per_atom": null, "polar_well_depth_upper_bound_meV_per_atom": null, "ideal_switching_field_upper_bound_MV_per_cm": null}, "structure": {"cell": {"a": 8.589, "b": 9.572, "c": 6.431, "beta": 97.83}, "sites": [["Rb", "2a", 0, 0, 0], ["V", "2b", 0, 0.3837, 0.5], ["P", "4c", 0.198, 0.7398, 0.5851], ["S", "2b", 0, 0.875, 0.5], ["S", "4c", 0.1322, 0.5672, 0.7286], ["S", "4c", 0.1602, 0.3589, 0.2116], ["S", "4c", 0.1915, 0.221, 0.6732]], "relaxed_in": "r²SCAN+rVV10", "starting_structure": "a calculated one from the Materials Project"}, "ground_state": {"method": "r²SCAN+rVV10", "program": "dft", "energy_above_hull_meV_per_atom": 0, "magnetic_order": "antiferromagnetic"}, "notes_on_the_results": {"notes": ["This run failed a check, so its figures are only in these notes, as calculated, and aren't given as values. The non-polar structure that was found is so distant that, without a firm path to it, it says little of the polar well.", "No polarisation or barrier is given. The reference is a non-polar structure halfway to the reversed crystal, but it came out with no gap, or one under 0.15 eV, which in a magnet may be a failing of the calculation. Each atom is taken straight to a nearby place of its kind in the reversed copy, so routes on which a group turns far, and most on which layers slide, aren't tried.", "Relaxed with its symmetry held, the reference has space group C222, and came out 431 meV per atom above the crystal.", "With its own axes and origin, it has a = 9.143 Å, b = 9.301 Å and c = 6.409 Å, with Rb at 2a (0, 0, 0), V at 2c (0.5, 0, 0.5), P at 4k (0.25, 0.25, 0.4064), S at 2d (0, 0, 0.5), S at 4k (0.25, 0.25, 0.7068) and S at 8l (0.1291, 0.3794, 0.2287).", "Another reference, in space group C2/m, lies 586 meV per atom above the crystal. It gives no polarisation, since it came out with no gap, or one under 0.15 eV, which in a magnet may be a failing of the calculation.", "The reference lies so high that it says little of how firmly the crystal is polar, and no depth is given for the polar well.", "The search found only far references, which take a large shear, or a shift of over 1.2 Å for some atom or 0.56 Å as a root mean square. A real crystal may well not switch by so long a route."]}, "run_times": {"this_property": ["The learned potential PET-OMat, screening of polarisation-switching paths (22 atoms, 4 paths): 19 s on 4 vCPUs (Intel Xeon).", "r²SCAN+rVV10 relaxation, 5 runs (22 atoms, spin-polarised): from 25 s (90 k-points, 5 steps) to 47 s (72 k-points, 6 steps) on 16 vCPUs (AMD EPYC), summing to 3.2 min.", "r²SCAN+rVV10 single point (22 atoms, 200 k-points, spin-polarised): 26 s on 16 vCPUs (AMD EPYC).", "r²SCAN+rVV10 single point with band energies, 2 runs (22 atoms, 160 k-points, spin-polarised): 63 s (bands at 102 k-points) and 82 s (bands at 23 k-points) on 16 vCPUs.", "Together these used 98 vCPU-minutes."]}}